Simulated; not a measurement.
{"formula": "Ba3Al2UO8", "space_group": "P-3m1", "property": "magnetic ground state among collinear orders", "method": {"name": "r²SCAN+U (U = 1 eV on uranium)", "program": "dft", "known_error": "On oxides and halides of Ce and uranium we have tested it on only two measured magnets, which are too few to give its error."}, "notes": ["The moments are spins alone, and a site's is that within a sphere whose radius is about 0.4 of its atom's shortest bond.", "The values with spin–orbit coupling rest on a further run, with no atom moved and the spins started along c. All the others leave it out. A small change in an actinide's spin doesn't show that the coupling matters little.", "The moments on uranium are the spins alone, without the orbital moment, which opposes the spin and is usually as large or larger. The real moments on uranium, and their order, may be quite different, or they may vanish.", "In our tests on UO₂, CeO₂ and CeF₃, the gap in r²SCAN+U was about 1 to 3 eV too narrow (against the measured gaps in Chen and Kaltsoyannis, J. Phys. Chem. C 126, 11426, 2022; Lukens et al., Chemical Science, 2023; and Itoh et al., Journal of Luminescence, 2009).", "With spin–orbit coupling a gap in r²SCAN+U is usually too narrow, so it needn't be nearer the real one than the gap without."], "caution": "Some of these results are doubtful; see the notes after them.", "structure": {"cell": {"a": 5.898, "c": 7.549}, "sites": [["Ba", "1a", 0, 0, 0], ["Ba", "2d", "1/3", "2/3", 0.3187], ["Al", "2d", "1/3", "2/3", 0.78], ["U", "1b", 0, 0, 0.5], ["O", "2d", "1/3", "2/3", 0.0062], ["O", "6i", 0.1734, 0.8266, 0.6836]], "relaxed_in": "r²SCAN+U (U = 1 eV on uranium)", "starting_structure": "a calculated one from the Alexandria database"}, "values": {"magnetic_order": "ferromagnetic", "kind_of_order_is_decided_in_this_method": false, "net_moment_μB_per_formula_unit": 2.0, "magnetisation_T": 0.1, "site_moments_μB": {"U": 1.66}, "with_spin_orbit": {"sizes_of_spin_moments_μB": {"U": 1.58}, "net_spin_moment_μB_per_formula_unit": 1.92}, "without_it_on_the_same_k_points": {"sizes_of_spin_moments_μB": {"U": 1.66}, "net_spin_moment_μB_per_formula_unit": 2.0}, "list_of_orders": [{"order": "spins opposed in none of the U–U pairs at 5.90 Å and all at 7.55 Å", "energy_meV_per_magnetic_atom": -0.1}, {"order": "parallel spins", "energy_meV_per_magnetic_atom": 0}, {"order": "spins opposed in 2/3 of the U–U pairs at 5.90 Å and all at 7.55 Å", "energy_meV_per_magnetic_atom": 0.5}, {"order": "spins opposed in 2/3 of the U–U pairs at 5.90 Å and none at 7.55 Å", "energy_meV_per_magnetic_atom": 0.6}]}, "ground_state": {"method": "r²SCAN+U", "program": "dft", "energy_above_hull_meV_per_atom": 52}, "notes_on_the_results": {"notes": ["By their coarse meshes of k-points, the list's energies can be several meV off.", "The lowest orders that were compared lie within 1 meV per magnetic atom of each other, so in this method the crystal would order only below about 10 K, if at all, unless other pairs of spins couple more strongly.", "The magnetic order is undecided, since the lowest states are too close to rank with confidence. One of them has opposed spins and no net moment, and the values are for another.", "No state is clearly lower than this one, of those found from five collinear starts. The list's distances and energies, per U, are from rougher runs with fewer k-points, on the structure relaxed from parallel spins. With the full k-points, and relaxed only where that promised a gain, the best other state lies 0.1 meV per U lower. That is so slight that parallel spins are shown by convention. In the rougher runs, an opposed order at +0.5 meV per U has a gap in r²SCAN+U that is 0.11 eV wider than parallel spins'. The list leaves out the state without moments, which lies at +747.", "The electrons with a U may settle in several states, and this is the lowest that a search found in this cell."]}}